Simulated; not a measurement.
{"formula": "Pd2Pt3", "space_group": "I4/mmm", "property": "electric field gradients and quadrupole couplings", "method": {"name": "r²SCAN", "program": "dft", "known_error": "In our tests on 74 crystals, none a known magnet or with a U, 83 quadrupole couplings lay typically 10% from the measured ones, but small ones can be far off, and in four salts with nearly degenerate d orbitals Fe's Mössbauer splittings were mostly 1.6 to 3 times too large."}, "notes": ["Spin–orbit coupling is left out, which can move the gradients at and beside Pt. In our tests it moved some heavy elements' by next to nothing, and Bi's in Bi₂Se₃ by over half.", "The gradients are those of the magnetic state, whose order, uneven filling of the orbitals or slight distortion can give a site a gradient or an asymmetry that the structure's symmetry forbids.", "The remaining notes are on the crystal's structure and ground state.", "r²SCAN can give a metal moments that are too large, or that the real one lacks, and can choose the wrong order."], "caution": "Some of these results are doubtful; see the notes after them.", "values": {"sites": null}, "structure": {"cell": {"a": 2.773, "c": 19.678}, "sites": [["Pd", "4e", 0, 0, 0.4001], ["Pt", "2a", 0, 0, 0], ["Pt", "4e", 0, 0, 0.1997]], "relaxed_in": "r²SCAN", "starting_structure": "a calculated one from the Alexandria database"}, "ground_state": {"method": "r²SCAN", "program": "dft", "energy_above_hull_meV_per_atom": 13, "magnetic_order": "ferromagnetic"}, "notes_on_the_results": {"notes": ["The gradients are for atoms at rest. Vzz is the tensor's principal value of largest size, in 10²¹ V/m², and η its asymmetry. A site's number counts its element's sites in the structure's order. None is given as a value, since a gradient at Pt didn't settle.", "The gradient at Pt1 didn't settle, since its Vzz of about −0.14 changes by 0.07 on a coarser mesh of k-points.", "The gradient at Pt2 didn't settle, since its Vzz of about −0.02 changes by 0.04 on a coarser mesh of k-points.", "Vzz at other sites: Pd +1.64.", "At another element's site that isn't called unsure, a coarser mesh of k-points may change the gradient by up to a quarter, or by 0.04 × 10²¹ V/m² where it is small.", "The remaining notes are on the crystal's structure and ground state.", "The moments vanish in a run with spin–orbit coupling, so the magnetic order that is given may exist only without it."]}, "run_times": {"this_property": ["r²SCAN single point with electric field gradients (5 atoms, 5,400 k-points, spin-polarised, 800 eV cutoff): 84 s on 16 vCPUs (AMD EPYC).", "r²SCAN single point with electric field gradients (5 atoms, 2,592 k-points, spin-polarised, 800 eV cutoff): 2.7 min on 4 vCPUs (AMD EPYC).", "Together these used 33 vCPU-minutes."]}}